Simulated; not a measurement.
{"formula": "SnGeS3", "space_group": "P2_1/c", "property": "the gap's shift by zero-point motion and by warming, and its slope", "method": {"name": "the gap with temperature, starting from the crystal as relaxed in r²SCAN+rVV10", "program": "VASP 6.6.1; our DFT code; the learned potential PET-OMAD", "settings": {"functional": "r2SCAN"}, "run_in": "r²SCAN", "in_general": "Second-order perturbation theory (Allen, Heine and Cardona, non-adiabatic) shifts the ground state's band edges by PBEsol's or r²SCAN's harmonic phonons, corrected for long polar waves. Thermal expansion comes from a learned potential, which relaxes the crystal itself, and its effect from the ground state's method. Anharmonicity, spin–orbit coupling and excitons are omitted. PBE's zero-point shifts mostly lie within 25% of measured ones (Miglio and others, 2020), and slopes are usually too gentle. A run that names no functional takes r²SCAN where the tool allows that for the crystal, and otherwise PBEsol. In our tests on 15 crystals, r²SCAN's zero-point shifts were 40% over measured ones at the median. PBEsol's shifts are ABINIT's or Quantum ESPRESSO 7.5's, with our own pseudopotentials. r²SCAN's are VASP's, from displaced supercells. Our scripts join the sums and work out α, the expansion, supercells' force constants and, outside ABINIT, the longest waves."}, "caution": "Some of these results are doubtful; see the notes after them.", "values": {"zero-point_shift_of_the_gap_with_r²SCAN's_phonons_in_meV": null, "shift_of_the_gap_at_300_K_from_the_static_crystal's_with_r²SCAN's_phonons_in_meV": null, "change_of_the_gap_with_temperature_near_300_K_with_r²SCAN's_phonons_in_meV/K": null, "change_of_the_gap_with_temperature_near_300_K_at_a_fixed_lattice_with_r²SCAN's_phonons_in_meV/K": null, "zero-point_shift_of_the_gap_at_a_fixed_lattice_with_r²SCAN's_phonons_in_meV": null, "shift_of_the_gap_at_300_K_at_a_fixed_lattice_with_r²SCAN's_phonons_in_meV": null, "band_gap_at_300_K_with_r²SCAN's_phonons_in_eV": null, "Fröhlich_coupling_α_of_the_more_strongly_coupled_carrier_with_r²SCAN's_phonons": null}, "structure": {"cell": {"a": 7.312, "b": 10.14, "c": 6.849, "beta": 105.2}, "sites": [["Sn", "4e", 0.1234, 0.0802, 0.2743], ["Ge", "4e", 0.3177, 0.7093, 0.4966], ["S", "4e", 0.0529, 0.6769, 0.9196], ["S", "4e", 0.2225, 0.5054, 0.415], ["S", "4e", 0.4907, 0.2159, 0.6873]], "relaxed_in": "r²SCAN+rVV10", "starting_structure": "a measured one from the Crystallography Open Database"}, "notes_on_the_results": {"notes": ["The gap with temperature, by the non-adiabatic theory of Allen, Heine and Cardona in VASP, with r²SCAN's electrons and harmonic phonons in the ground state's own cell: not settled. In r²SCAN a phonon branch is imaginary or nearly so between the wave vectors that were calculated. Either the crystal is close to a distortion or the interpolation fails, and harmonic averages can't be trusted. What was calculated follows, but may be far off, and counts as no value. Between the ground state's band edges this calculation has a gap of 1.66 eV.", "At a fixed lattice, zero-point motion moves the valence edge (at the zone-boundary point k = (0.5, 0, 0)) by +58 meV and the conduction edge (at Γ) by −123, and so the gap by −181. At 300 K these are +104, −261 and −365 meV.", "For comparison, the long-range field of polar phonons alone would bind a hole by 45 meV (α = 2.1, with ⟨√m⟩² = 0.77 electron masses), and an electron by 58 meV (α = 2.8, with ⟨√m⟩² = 1.2 electron masses). That is Fröhlich's αħω, with ε∞ = 7.2, ε₀ = 26.6 and a mean polar phonon of 21 meV. The Born charges and ε∞ are by perturbation theory in our DFT code, with r²SCAN.", "The phonons' mean energy is 25 meV. The atoms' root mean square displacements along one axis at 0 and 300 K are, in pm: S 5.7 and 13.2; Ge 4.3 and 11.5; Sn 4.9 and 16.0.", "The thermal expansion is by the quasi-harmonic approximation to first order, in the learned potential PET-OMAD, on a structure that the potential relaxed and DFT didn't. Put on the ground state's own cell, it changes the volume by +0.56% at 0 K and +2.65% at 300 K, by which temperature it has changed a by +0.93%, b by +1.23% and c by +0.39%. In r²SCAN+rVV10 that moves the gap by +8 and +54 meV, with a slope of +0.171 meV/K near 300 K. That expansion may be far off, as the learned potential that gives it has no dispersion, which layers, chains and molecules need.", "At a fixed lattice, the gap changes by −0.888 meV/K near 300 K. With the expansion's +8 and +54 meV, its shifts at 0 and 300 K would be −173 and −311 meV, with a slope of −0.717 meV/K, but those totals count as no value. None of these shifts is settled.", "The phonons were calculated in one supercell, of 80 atoms and with one wave vector for its electrons, and interpolated to a mesh of 12×8×12, with a correction for longer polar waves. Halving that mesh moves the shifts at 0 and 300 K by 22 and 4 meV, and the slope by 0.08 meV/K. The sum's broadening, of 20 meV, makes the polar phonons' part of the slope a tenth or two too steep. Some phonons come out imaginary or next to zero from the interpolation, and the imaginary ones are left out.", "A second run, in a wider supercell, could outlast the 20 hours that a run is given here."]}, "run_times": {"this_calculation": ["Our DFT code, r²SCAN single point (20 atoms, 32 k-points): 10 s on 4 vCPUs (AMD EPYC).", "Our DFT code, r²SCAN DFPT permittivity and Born charges with their ground state (20 atoms, 32 k-points, further k-points of its own for the field's response): 51 s on 16 vCPUs (AMD EPYC).", "The learned potential PET-OMAD, relaxation, and quasi-harmonic phonons in supercells (20-atom unit cell): 2.1 min on 16 vCPUs (AMD EPYC).", "Our DFT code, r²SCAN+rVV10 single point, 4 runs (20 atoms, 90 k-points): 7 to 20 s each on 16 vCPUs, summing to 54 s.", "Our DFT code, r²SCAN+rVV10 single point with band energies, 4 runs (20 atoms, 20 k-points, bands at 30 k-points): 6 to 16 s each on 16 vCPUs, summing to 38 s."]}}